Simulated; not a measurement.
{"formula": "K2AuP", "space_group": "Cmcm", "property": "Seebeck coefficient against doping and temperature", "of": {"carriers": "electrons"}, "method": {"name": "Boltzmann equation at a constant relaxation time, on HSE06's bands with spin–orbit coupling, as our own script fitted them to its levels and r²SCAN's", "program": "The DFT code and BoltzTraP2 26.3.1", "known_error": "In our only tests with gaps over 1 eV in r²SCAN, on three oxides and TiCoSb, whose gaps reach 2.2 eV, it fell short of all 14 measured coefficients, typically by a third."}, "notes": ["BoltzTraP2 interpolated the bands from 313 k-points that symmetry leaves distinct, and misses further points near the edges by about 1 meV.", "Each mass is that of one parabolic band with as many electrons and the same conductivity or Seebeck coefficient.", "While one sign of carrier conducts, the coefficient depends on how the relaxation time changes with energy, and not on its length. The second set of values has scattering in proportion to the density of states, which in doped crystals missed measurements by more, nearly always falling short, and sometimes had the wrong sign.", "Doping only moves the Fermi level in the static crystal's bands, which is crude at 10²¹ per cm³. Phonon drag and polarons are left out, and whether the crystal can be so doped or so heated isn't calculated.", "The remaining notes are on the crystal's structure and ground state.", "The gap in r²SCAN+rVV10 is typically 20 to 30% too narrow, by our tests."], "caution": "Some of these results are doubtful; see the notes after them.", "structure": {"cell": {"a": 9.68, "b": 7.396, "c": 6.086}, "sites": [["K", "8g", 0.1716, 0.3541, 0.25], ["Au", "4a", 0, 0, 0], ["P", "4c", 0, 0.7485, 0.25]], "relaxed_in": "r²SCAN+rVV10", "starting_structure": "a measured one from the Crystallography Open Database"}, "values": {"net_doping_per_cm3": [1e+18, 1e+19, 1e+20, 1e+21], "seebeck_coefficient_microvolt_per_K": {"300 K": [-378, -191, -61, null], "600 K": [-475, -281, -118, null], "900 K": [-539, -343, -169, -71]}, "seebeck_coefficient_with_scattering_by_density_of_states_microvolt_per_K": {"300 K": [-324, -144, -31, null], "600 K": [-415, -222, -64, null], "900 K": [-468, -272, -97, -19]}, "seebeck_coefficient_by_axis_microvolt_per_K": {"a": {"300 K": [-374, -187, -55, null], "600 K": [-464, -269, -101, null], "900 K": [-514, -318, -136, 0]}, "b": {"300 K": [-376, -188, -56, null], "600 K": [-466, -271, -102, null], "900 K": [-516, -320, -137, 4]}, "c": {"300 K": [-380, -192, -64, null], "600 K": [-478, -284, -124, null], "900 K": [-547, -351, -179, -78]}}, "conductivity_over_relaxation_time_1e18_per_ohm_m_s": {"300 K": [0.092, 0.9, 8.1, null], "600 K": [0.086, 0.85, 7.8, null], "900 K": [0.08, 0.79, 7.4, 50]}, "conductivity_over_relaxation_time_by_axis_1e18_per_ohm_m_s": {"a": {"300 K": [0.042, 0.41, 3.4, null], "600 K": [0.037, 0.37, 3.1, null], "900 K": [0.032, 0.32, 2.7, 7.6]}, "b": {"300 K": [0.035, 0.34, 2.9, null], "600 K": [0.032, 0.31, 2.7, null], "900 K": [0.027, 0.27, 2.3, 6.6]}, "c": {"300 K": [0.2, 2.0, 18, null], "600 K": [0.19, 1.9, 18, null], "900 K": [0.18, 1.8, 17, 140]}}, "undoped_seebeck_coefficient_microvolt_per_K": {"900 K": -681}, "undoped_seebeck_coefficient_with_scattering_by_density_of_states_microvolt_per_K": {"900 K": -785}, "undoped_seebeck_coefficient_by_axis_microvolt_per_K": {"a": {"900 K": -757}, "b": {"900 K": -393}, "c": {"900 K": -721}}, "undoped_conductivity_over_relaxation_time_1e18_per_ohm_m_s": {"900 K": 0.002}, "undoped_conductivity_over_relaxation_time_by_axis_1e18_per_ohm_m_s": {"a": {"900 K": 0.00076}, "b": {"900 K": 0.00081}, "c": {"900 K": 0.0044}}, "undoped_carriers_of_each_sign_per_cm3": {"900 K": 2.3e+16}, "fermi_level_above_the_conduction_band_bottom_eV": {"300 K": [-0.05, 0.02, 0.17, null], "600 K": [-0.15, -0.03, 0.16, null], "900 K": [-0.28, -0.1, 0.12, 0.5]}, "conductivity_mass_in_electron_masses": {"300 K": [0.31, 0.31, 0.35, null], "600 K": [0.33, 0.33, 0.36, null], "900 K": [0.35, 0.36, 0.38, 0.56]}, "seebeck_mass_in_electron_masses": {"300 K": [0.41, 0.41, 0.45, null], "600 K": [0.43, 0.44, 0.48, null], "900 K": [0.47, 0.48, 0.53, 0.81]}, "highest_power_factor_over_relaxation_time_1e10_W_per_m_K2_s": {"300 K": 6.7, "600 K": 17, "900 K": 28}, "doping_at_that_power_factor_per_cm3": {"300 K": 8e+20, "600 K": 8e+20, "900 K": 6e+20}, "seebeck_coefficient_at_that_power_factor_microvolt_per_K": {"300 K": -38, "600 K": -61, "900 K": -89}, "with_a_coefficient_of_at_least_100_microvolt_per_K": {"highest_power_factor_over_relaxation_time_1e10_W_per_m_K2_s": {"300 K": 3.6, "600 K": 11, "900 K": 27}, "doping_at_that_power_factor_per_cm3": {"300 K": 3e+19, "600 K": 1e+20, "900 K": 4e+20}, "seebeck_coefficient_at_that_power_factor_microvolt_per_K": {"300 K": -128, "600 K": -102, "900 K": -100}}, "gap_of_these_bands_eV": 1.41}, "ground_state": {"method": "r²SCAN+rVV10", "program": "dft", "energy_above_hull_meV_per_atom": 0, "magnetic_order": "none"}, "notes_on_the_results": {"notes": ["The bands are r²SCAN's, corrected by a fit to HSE06's own levels at 40 k-points. Near the edges the fit misses a point that is left out of it by about 2 meV, on average.", "The bands have a gap of 1.41 eV, against a gap of 1.04 eV in r²SCAN with spin–orbit coupling.", "Within 0.3 eV of their bottom, the conduction bands have minima at Γ (one valley).", "The undoped values hang on the gap, and the coefficient above all on the assumption that electrons and holes have the same relaxation time. At 900 K they hold only for a perfect crystal, since a real one's defects can outnumber so few carriers. At 900 K the coefficient can be tens of μV/K off, since the sums count no state over 18 kT from the Fermi level. At 300 and 600 K the gap is too wide for the sums to give them.", "A null Seebeck coefficient at one doping is where the Fermi level would lie over 0.5 eV beyond the gap, which wasn't calculated.", "The values without an axis are for grains of all orientations side by side. It can conduct under 5% as well along b as it does at best, so the coefficient there is of little use, and a few carriers of the other sign can set it.", "The highest power factor is sought among the dopings of 10¹⁷ to 10²¹ per cm³ that give the coefficient the carriers' own sign, and leave the Fermi level within 0.5 eV of the gap. At 300 K it is still rising at one of those limits. At 300, 600 and 900 K its coefficient is under 100 μV/K in size, so the carriers' own conduction of heat would leave a poor thermoelectric."]}, "run_times": {"this_property": ["r²SCAN single point, 2 runs (8 atoms): 8 s (48 k-points) and 9 s (180 k-points) on 4 vCPUs (AMD EPYC).", "r²SCAN single point with band energies, 2 runs (8 atoms, 48 k-points): 8 s (bands at 8 k-points) and 9 s (bands at 70 k-points) on 4 vCPUs (AMD EPYC).", "r²SCAN+SOC single point with band energies, 4 runs (8 atoms, 48 k-points): from 15 s (bands at 39 k-points) to 29 s (bands at 157 k-points) on 16 vCPUs (AMD EPYC), summing to 78 s.", "r²SCAN+SOC single point with band energies (8 atoms, 48 k-points, bands at 8 k-points): 19 s on 4 vCPUs (AMD EPYC).", "Gaussian-process model of a hybrid's correction to the bands, 3 runs: 1 to 2 s each on 4 vCPUs, summing to 4 s.", "HSE06+SOC single point with band energies, 2 runs (8 atoms, 3×3×3 k-mesh, light settings): 49 s (bands at 14 k-points) and 65 s (bands at 18 k-points) on 16 vCPUs (AMD EPYC).", "BoltzTraP2, band interpolation and Boltzmann transport (8 atoms, 7 bands, 313 irreducible k-points): 11 s on 4 vCPUs (AMD EPYC).", "BoltzTraP2, band interpolation and search for valleys (8 atoms, 7 bands, 313 irreducible k-points): 8 s on 4 vCPUs (AMD EPYC).", "Together these used 56 vCPU-minutes."]}}